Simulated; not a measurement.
{"material": "amorphous Ge₄₉Se₄₀Te₁₁", "nominal_atomic_percent": {"Ge": 49.0, "Se": 40.0, "Te": 11.0}, "how_its_cells_were_made": "A learned potential (a NEP) cooled 6 melts of about 100 atoms (starting temperature 1200 K) at 0.7 K/ps, under 0.3 GPa, and another, PET-MAD, annealed them. VASP, in r²SCAN+rVV10 without spin, then relaxed each glass's atoms and volume at 0 K. The melts were cooled under a load, which was chosen to bring six trial glasses near their measured densities. So fast a quench leaves more disorder than a real glass has, and the composition may really crystallise or unmix.", "cell": "Number 3 of 6. One cell's values scatter about the glass's.", "atoms_in_the_cell": {"Ge": 49, "Se": 40, "Te": 11}, "structure": {"method": "A learned potential's quench, last relaxed in r²SCAN+rVV10 by our DFT code.", "cubic_cell_side_angstrom": 13.952, "positions_angstrom": {"Ge": [[4.22, 2.08, 12.17], [4.33, 3.87, 2.33], [11.13, 8.37, 1.13], [12.88, 2.57, 5.15], [12.87, 11.49, 2.26], [5.92, 1.9, 5.68], [7.07, 6.5, 8.81], [1.62, 4.19, 7.54], [8.92, 7.33, 4.0], [13.01, 7.24, 11.19], [9.24, 2.15, 12.59], [9.82, 0.66, 9.2], [5.57, 10.05, 3.6], [1.81, 10.22, 9.51], [1.78, 4.8, 12.35], [7.74, 9.45, 4.71], [10.37, 10.47, 7.76], [5.2, 11.44, 5.66], [11.68, 4.38, 2.19], [9.61, 11.96, 0.03], [1.08, 8.08, 0.55], [6.75, 9.83, 9.05], [12.81, 2.95, 10.15], [5.25, 0.65, 2.16], [12.09, 8.99, 12.91], [2.85, 10.89, 6.32], [1.99, 0.22, 11.11], [11.29, 7.41, 4.74], [7.75, 5.58, 5.35], [13.86, 12.68, 6.05], [6.46, 5.23, 11.82], [4.44, 7.52, 10.62], [2.49, 0.41, 3.99], [5.98, 1.56, 13.84], [13.54, 8.16, 7.26], [4.15, 6.98, 0.8], [10.39, 4.6, 7.57], [12.49, 12.64, 10.44], [12.24, 6.07, 6.63], [7.24, 12.46, 6.74], [4.4, 5.35, 5.91], [9.05, 1.62, 4.15], [12.15, 0.95, 2.23], [2.04, 8.4, 6.68], [6.3, 11.52, 1.77], [5.74, 12.08, 12.51], [4.82, 7.57, 4.58], [11.23, 3.75, 12.04], [8.79, 4.79, 9.52]], "Se": [[8.85, 6.99, 7.11], [11.49, 12.69, 8.02], [4.37, 12.52, 0.73], [5.54, 6.17, 2.6], [4.61, 9.96, 10.11], [1.78, 11.83, 4.3], [0.2, 4.83, 9.5], [2.38, 7.85, 4.37], [4.16, 4.32, 11.25], [7.43, 10.5, 13.87], [2.01, 1.6, 13.05], [3.16, 3.74, 4.46], [5.69, 7.37, 12.95], [13.85, 10.24, 0.08], [8.07, 8.33, 10.27], [0.1, 4.9, 5.58], [0.15, 0.85, 9.69], [7.44, 13.44, 2.59], [3.22, 9.1, 1.21], [10.18, 2.2, 1.69], [3.02, 6.43, 7.84], [13.71, 2.73, 2.71], [10.6, 10.61, 12.05], [6.77, 2.74, 3.59], [4.34, 0.09, 5.67], [12.84, 13.4, 0.59], [2.49, 5.29, 0.88], [4.15, 0.69, 10.22], [10.81, 0.25, 11.4], [10.47, 10.53, 2.04], [10.36, 5.79, 11.07], [7.31, 0.06, 12.56], [7.83, 0.83, 6.75], [6.17, 9.14, 6.75], [9.06, 11.35, 5.54], [1.97, 12.23, 8.09], [8.13, 2.66, 10.36], [7.61, 12.04, 9.08], [11.56, 2.38, 8.13], [9.77, 4.01, 5.27]], "Te": [[1.04, 1.23, 6.19], [7.26, 3.86, 0.05], [1.86, 7.59, 11.79], [13.0, 7.32, 2.73], [12.93, 9.39, 9.45], [12.83, 4.97, 13.69], [12.16, 9.77, 5.66], [5.57, 3.62, 7.6], [1.74, 11.7, 11.78], [9.01, 6.94, 1.41], [11.64, 13.55, 4.37]]}}, "density": {"method": "The volume that VASP's r²SCAN+rVV10 gave after the learned potential's quench.", "known_error": "It was about 4% under the measured density in 32 chalcogenide glasses and films.", "g_per_cm3": 4.97}, "thermal_conductivity": {"method": "Calculated by the harmonic theory of Allen and Feldman, in r²SCAN+rVV10 without spin, by our plane-wave PAW DFT code. That relaxed the cell's atoms again at its volume, to 0.003 eV/Å, and found its force constants by perturbation theory, at 300 eV and Γ. They were interpolated to 4×4×4 wavevectors. The long-ranged forces of the Born charges are left out in this cell, where the filled and empty levels at that k-point, which may be a defect's, lie within 0.5 eV, and the levels there are smeared by 0.05 eV. A mode's diffusivity sums its couplings to the others by the heat flux, and we gave that sum's delta function a Gaussian's standard deviation of 0.4 meV, which is four spacings of the lower half of the modes. The modes have Bose–Einstein statistics, and the structure is frozen at every temperature. Anharmonicity, the long free paths of sound waves, any electrons' heat and a film's interfaces are left out.", "known_error": "It usually reads low, and it failed its check on changes. For about 35 chalcogenide glasses and films at room temperature, it gave a median of about 0.75 of the measured value, and 0.6 to 1.15 for eight in ten. Most bulk selenides read about 0.7, as did Ge₂Sb₂Te₅, the best-measured film, while one laboratory's films and two Te-rich glasses mostly read high. It followed the changes among bulk Ge–Ga–Se glasses, but among like tellurides it did worse than assuming none. Other temperatures are unchecked, and many such glasses soften or crystallise below 600 K.", "at_300_k_w_per_m_k": 0.203, "along_x_y_and_z_at_300_k_w_per_m_k": [0.205, 0.223, 0.182], "by_temperature_w_per_m_k": {"100 K": 0.183, "150 K": 0.195, "200 K": 0.199, "250 K": 0.202, "300 K": 0.203, "400 K": 0.205, "500 K": 0.205, "600 K": 0.206}}, "run_times": ["r²SCAN+rVV10 relaxation, perturbation theory and Allen–Feldman sums in our DFT code (100 atoms): 695 s on 16 vCPUs (AMD EPYC)."]}